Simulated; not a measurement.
{"formula": "Li7NbO6", "space_group": "R3", "property": "band gap", "method": {"name": "HSE06, without phonons or spin–orbit coupling, but for the values that name the coupling", "program": "dft"}, "notes": ["HSE06's band edges were sought on its k-mesh, at points where the ground state's bands lie at or near their edges, and where its own levels pointed to a narrower gap. So a place that symmetry doesn't fix is usually taken from those bands, and is only rough.", "Coordinates of k are in the reciprocal axes of the conventional cell."], "values": {"band_gap_eV": 5.36, "gap_type": "indirect", "valence_top_at": "Γ", "conduction_bottom_at": "zone-boundary point k = (0.5, 0, 0.5)", "least_direct_gap_eV": 5.61, "least_direct_gap_at": "near k = (0.11, 0.4, 0.4)", "band_gap_with_spin_orbit_eV": 5.35}, "structure": {"cell": {"a": 5.516, "c": 14.576}, "sites": [["Li", "3a", 0, 0, 0], ["Li", "9b", 0.0065, 0.3886, 0.4619], ["Li", "9b", 0.0151, 0.7278, 0.5645], ["Nb", "3a", 0, 0, 0.3477], ["O", "9b", 0.0486, 0.6771, 0.095], ["O", "9b", 0.0549, 0.3531, 0.932]], "relaxed_in": "r²SCAN", "starting_structure": "a calculated one from the Materials Project"}, "ground_state": {"method": "r²SCAN", "program": "dft", "energy_above_hull_meV_per_atom": 39, "band_gap_eV": 4.27, "magnetic_order": "none"}, "notes_on_the_results": {"notes": ["The gap with spin–orbit coupling is HSE06's, less the 0.01 eV that the coupling takes from the gap in r²SCAN on this structure."], "on_the_method": {"known_error": "In our tests on 35 oxides of early transition metals to which it gave over 4 eV, HSE06's gap was always wider than the measured one, mostly an edge of absorption, by 1.0 eV on average."}}, "run_times": {"this_property": ["HSE06 single point with band energies (14 atoms, 50 k-points, bands at 4 k-points): 10 s on 16 vCPUs (AMD EPYC).", "r²SCAN+SOC single point with band energies (14 atoms, 4×4×4 k-mesh, with a search for the band edges over many further k-points): 9 s on 16 vCPUs (AMD EPYC).", "Together these used 5.1 vCPU-minutes.", "Of these, the runs added for a study of the band edges with spin–orbit coupling (methods run: r²SCAN+SOC) used 2.4 vCPU-minutes.", "A calculation may also rest on runs that weren't added for it."]}}